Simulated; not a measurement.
{"material": "amorphous Ba₀.₅Zr₀.₅O₁.₂₉N₀.₁₄ on 4H-SiC", "family": "amorphous insulators on GaN and silicon carbide", "design": {"channel": "4H-SiC", "host": "Zr", "guest": "Ba", "share": 0.5, "nitrogen": 0.1}, "what": "one cell of amorphous Ba₀.₅Zr₀.₅O₁.₂₉N₀.₁₄", "formula": "Ba20Zr20N6O51", "method": "Quenched from the melt with the learned potential PET-MAD, which also gave the vibrations, and relaxed with its cell in r²SCAN (our DFT code). The gap with vibrations is from one snapshot, so its difference from the gap at rest is noisy. A gap is at Γ. It passes over one filled level for every 20 anions, and up to as many empty ones that are spread over fewer than ten atoms. The optical permittivity is from r²SCAN in VASP.", "check_against_measurements": {"summary": "Barriers for holes were compared with 18 photoemission values from three groups, mostly of simple oxides on GaN. A change of insulator within one group's values was 0.63 eV off, against 1.03 eV for predicting no change, but among the metal oxides alone it was hardly better than predicting no change. Barriers for electrons failed the same check (1.6 eV off, no better than no change), and oxynitrides, the interface's own dipole and the other properties are unchecked.", "properties": {"barrier for holes": {"bar": "missed, with an error in a change of 0.63 eV, where 0.5 was allowed and predicting no change gives 1.03", "least_change_taken_as_resolved": "0.65 eV"}}, "failed": {"barrier for electrons": "an error in a change of 1.63 eV, against a bar of 0.50 and 1.60 for predicting no change"}}, "known_limit": "Against 12 measured cases on GaN and SiC, ten of this method's conduction edges were within about 0.8 eV, as often high as low. MgO's was about 3 eV too low, and that of an oxide of Al and Ti 1.5 eV too high. So a change in the barrier for electrons between insulators was no better than predicting none.", "caveats": ["By our own rule, a cell is partly crystallised if its cations' strongest Bragg peak is over half a perfect crystal's. Glassy ones have 0.15 to 0.4 of it, and some lie between.", "The hybrid's gaps of these glasses can miss those of real films by about 2 eV either way. Silica's is 9.9 eV against a measured 8.9 (Afanas'ev and Stesmans, 2000), and MgO's barriers on GaN are 2.3 eV for holes and 0.1 for electrons, against a measured 1.2 and 2.8 (Supardan and colleagues, 2019)."], "quench_ps": 13.8, "partly_crystallised": false, "density_g_cm3": 5.079, "optical_permittivity_zz": 3.895, "gap_ev": {"r2scan": 3.294, "hse06": 4.099, "dielectric_dependent_pbe0": 4.886, "dielectric_dependent_pbe0_with_vibrations": 4.649}, "cations": {"Ba": {"anions_around": 5.85, "median_bond_angstrom": 2.734}, "Zr": {"anions_around": 5.45, "median_bond_angstrom": 2.098}}, "largest_force_left_ev_angstrom": 0.049, "structure_from_learned_potential": {"lattice_angstrom": [[12.183, 0.0, 0.0], [0.0, 12.183, 0.0], [0.0, 0.0, 12.183]], "sites_fractional": [["O", 0.9754, 0.5514, 0.0944], ["O", 0.4606, 0.8281, 0.6418], ["O", 0.646, 0.4526, 0.8403], ["O", 0.5399, 0.425, 0.2294], ["Ba", 0.4794, 0.431, 0.9941], ["Zr", 0.585, 0.3677, 0.7133], ["O", 0.5938, 0.5002, 0.6178], ["Ba", 0.7363, 0.5303, 0.1913], ["Ba", 0.0127, 0.7272, 0.2352], ["O", 0.1673, 0.5996, 0.7544], ["O", 0.7621, 0.8717, 0.5013], ["Ba", 0.0224, 0.1394, 0.8988], ["O", 0.7296, 0.4571, 0.4019], ["O", 0.6932, 0.3556, 0.0805], ["O", 0.7766, 0.1369, 0.5078], ["Ba", 0.4226, 0.142, 0.4646], ["Zr", 0.5939, 0.272, 0.182], ["O", 0.3869, 0.679, 0.3265], ["Ba", 0.0169, 0.1468, 0.2872], ["Zr", 0.2449, 0.6233, 0.4134], ["O", 0.0139, 0.3394, 0.9517], ["O", 0.0775, 0.3353, 0.2073], ["Zr", 0.6446, 0.0827, 0.9287], ["N", 0.6348, 0.9738, 0.7272], ["Zr", 0.2501, 0.8685, 0.8552], ["Ba", 0.5244, 0.5313, 0.4153], ["Zr", 0.115, 0.9177, 0.0649], ["O", 0.629, 0.2035, 0.8052], ["Ba", 0.3854, 0.0411, 0.1079], ["O", 0.2394, 0.4594, 0.0619], ["O", 0.0634, 0.235, 0.683], ["Zr", 0.9148, 0.2111, 0.6077], ["Zr", 0.111, 0.6887, 0.6367], ["Ba", 0.0178, 0.4412, 0.3819], ["Ba", 0.8182, 0.8865, 0.7915], ["Zr", 0.4871, 0.9247, 0.799], ["Zr", 0.7226, 0.3088, 0.4669], ["N", 0.2012, 0.0003, 0.9391], ["Ba", 0.0182, 0.6593, 0.9091], ["O", 0.771, 0.3014, 0.6577], ["O", 0.8898, 0.313, 0.4733], ["Zr", 0.7391, 0.8128, 0.3434], ["Zr", 0.1611, 0.1731, 0.5521], ["Ba", 0.3034, 0.6747, 0.1135], ["Zr", 0.6814, 0.1233, 0.6547], ["O", 0.3803, 0.9139, 0.4168], ["O", 0.306, 0.218, 0.6229], ["O", 0.4646, 0.831, 0.1555], ["O", 0.0036, 0.1188, 0.5045], ["O", 0.5515, 0.6383, 0.0087], ["O", 0.3292, 0.4917, 0.4612], ["N", 0.2189, 0.8668, 0.1874], ["O", 0.972, 0.8257, 0.0399], ["O", 0.4765, 0.051, 0.9054], ["O", 0.7014, 0.7625, 0.1753], ["Zr", 0.4728, 0.8209, 0.326], ["Ba", 0.9778, 0.9196, 0.5213], ["O", 0.2553, 0.0965, 0.283], ["O", 0.4342, 0.3802, 0.7784], ["Zr", 0.6164, 0.862, 0.586], ["O", 0.1778, 0.7719, 0.9654], ["N", 0.2074, 0.7662, 0.5017], ["O", 0.3439, 0.9776, 0.7395], ["O", 0.6296, 0.122, 0.0824], ["Zr", 0.586, 0.7843, 0.0589], ["Zr", 0.6938, 0.0567, 0.3865], ["O", 0.8424, 0.6898, 0.3598], ["O", 0.8086, 0.0777, 0.924], ["O", 0.0186, 0.0512, 0.095], ["O", 0.1146, 0.5621, 0.5233], ["O", 0.8153, 0.965, 0.3121], ["O", 0.4388, 0.2472, 0.1297], ["O", 0.4123, 0.8097, 0.8911], ["O", 0.6457, 0.8975, 0.9512], ["O", 0.1741, 0.8389, 0.7093], ["O", 0.6817, 0.7468, 0.6856], ["Ba", 0.7989, 0.3321, 0.9043], ["Ba", 0.8276, 0.9661, 0.1026], ["O", 0.5946, 0.7507, 0.4251], ["O", 0.5927, 0.0289, 0.5231], ["N", 0.6522, 0.2105, 0.3342], ["Ba", 0.5314, 0.6328, 0.7773], ["O", 0.8482, 0.0836, 0.6972], ["Ba", 0.2503, 0.4276, 0.6438], ["Ba", 0.3354, 0.1797, 0.8177], ["Zr", 0.2918, 0.8876, 0.5839], ["Ba", 0.2904, 0.345, 0.2581], ["N", 0.2142, 0.0149, 0.5188], ["O", 0.9544, 0.7225, 0.6761], ["O", 0.0536, 0.934, 0.3371], ["O", 0.5991, 0.9362, 0.3115], ["Ba", 0.7917, 0.6082, 0.5684], ["O", 0.5852, 0.2538, 0.5735], ["O", 0.1646, 0.2848, 0.4362], ["Zr", 0.079, 0.4241, 0.074], ["Zr", 0.2147, 0.9488, 0.3381], ["O", 0.1627, 0.5863, 0.2803]]}, "structure_after_r2scan": {"lattice_angstrom": [[12.114, -0.343, -0.696], [-0.343, 12.381, -0.281], [-0.696, -0.281, 11.982]], "sites_fractional": [["O", 0.9383, 0.5492, 0.0589], ["O", 0.469, 0.8306, 0.6469], ["O", 0.6657, 0.4806, 0.8314], ["O", 0.5821, 0.4383, 0.2016], ["Ba", 0.4168, 0.4321, 0.0215], ["Zr", 0.566, 0.3732, 0.7347], ["O", 0.5043, 0.4778, 0.6243], ["Ba", 0.7087, 0.529, 0.0702], ["Ba", 0.9888, 0.7381, 0.2167], ["O", 0.269, 0.6024, 0.7254], ["O", 0.76, 0.881, 0.5108], ["Ba", 0.0233, 0.152, 0.9209], ["O", 0.7407, 0.4665, 0.457], ["O", 0.6801, 0.3119, 0.0449], ["O", 0.7797, 0.1396, 0.5251], ["Ba", 0.4286, 0.1431, 0.4672], ["Zr", 0.5962, 0.2749, 0.1899], ["O", 0.3705, 0.6643, 0.3097], ["Ba", 0.9877, 0.1488, 0.3086], ["Zr", 0.2344, 0.5995, 0.3857], ["O", 0.0258, 0.3487, 0.969], ["O", 0.0378, 0.3474, 0.2234], ["Zr", 0.6596, 0.1606, 0.9678], ["N", 0.6422, 0.9908, 0.734], ["Zr", 0.2557, 0.8729, 0.8506], ["Ba", 0.5273, 0.522, 0.3979], ["Zr", 0.1079, 0.9165, 0.0465], ["O", 0.6533, 0.2327, 0.8084], ["Ba", 0.4095, 0.0327, 0.1174], ["O", 0.2279, 0.4621, 0.0923], ["O", 0.0971, 0.2202, 0.6965], ["Zr", 0.9378, 0.2044, 0.6156], ["Zr", 0.1511, 0.6617, 0.627], ["Ba", 0.9591, 0.4667, 0.3814], ["Ba", 0.8187, 0.9149, 0.8231], ["Zr", 0.5128, 0.9398, 0.8211], ["Zr", 0.7377, 0.3143, 0.4942], ["N", 0.2049, 0.0005, 0.9364], ["Ba", 0.9879, 0.6626, 0.8847], ["O", 0.8208, 0.3138, 0.6638], ["O", 0.905, 0.2974, 0.4685], ["Zr", 0.7297, 0.8227, 0.3434], ["Zr", 0.174, 0.1467, 0.5604], ["Ba", 0.2795, 0.68, 0.0954], ["Zr", 0.6955, 0.1371, 0.6712], ["O", 0.3731, 0.8994, 0.4161], ["O", 0.3284, 0.2055, 0.6289], ["O", 0.4512, 0.8168, 0.1551], ["O", 0.0038, 0.0947, 0.5181], ["O", 0.5293, 0.6306, 0.9973], ["O", 0.321, 0.465, 0.4052], ["N", 0.2003, 0.8545, 0.1786], ["O", 0.9532, 0.8297, 0.0055], ["O", 0.5067, 0.0764, 0.9144], ["O", 0.6938, 0.7759, 0.167], ["Zr", 0.4602, 0.8084, 0.3256], ["Ba", 0.9952, 0.8932, 0.5128], ["O", 0.2849, 0.0845, 0.2778], ["O", 0.4358, 0.3616, 0.8198], ["Zr", 0.6203, 0.8768, 0.5948], ["O", 0.1618, 0.773, 0.9372], ["N", 0.2214, 0.7379, 0.4927], ["O", 0.3542, 0.9701, 0.748], ["O", 0.6324, 0.1166, 0.1249], ["Zr", 0.5595, 0.7819, 0.0459], ["Zr", 0.6838, 0.0652, 0.3901], ["O", 0.853, 0.7254, 0.3716], ["O", 0.8044, 0.1036, 0.9596], ["O", 0.0271, 0.0442, 0.0976], ["O", 0.1324, 0.5346, 0.5064], ["O", 0.8011, 0.9786, 0.3188], ["O", 0.4358, 0.2498, 0.1375], ["O", 0.4164, 0.8315, 0.9168], ["O", 0.6384, 0.8743, 0.9406], ["O", 0.181, 0.8284, 0.691], ["O", 0.6917, 0.7673, 0.6938], ["Ba", 0.8342, 0.3648, 0.8697], ["Ba", 0.8195, 0.9634, 0.1083], ["O", 0.5933, 0.7426, 0.4142], ["O", 0.5951, 0.0378, 0.5275], ["N", 0.6413, 0.2228, 0.3527], ["Ba", 0.5002, 0.6433, 0.7608], ["O", 0.8649, 0.1104, 0.7313], ["Ba", 0.2859, 0.4129, 0.612], ["Ba", 0.3287, 0.1691, 0.8289], ["Zr", 0.3029, 0.8753, 0.5802], ["Ba", 0.2572, 0.3014, 0.2608], ["N", 0.2172, 0.9959, 0.512], ["O", 0.9915, 0.6663, 0.6678], ["O", 0.0466, 0.9337, 0.3234], ["O", 0.5826, 0.935, 0.3193], ["Ba", 0.7963, 0.6478, 0.5683], ["O", 0.605, 0.2678, 0.593], ["O", 0.17, 0.2367, 0.4328], ["Zr", 0.0633, 0.4463, 0.1038], ["Zr", 0.2122, 0.9507, 0.3267], ["O", 0.1155, 0.5827, 0.2559]]}, "run_times": ["r²SCAN and HSE06 on the channel's crystal in our DFT code (8 atoms): 8 s on 16 vCPUs (Intel Xeon).", "melt, quench and vibrations of the glass with PET-MAD, 6 runs (97 atoms): 1,529 to 1,583 s each on 4 vCPUs (AMD EPYC).", "r²SCAN relaxation of the glass in our DFT code, 6 runs (97 atoms): 245 to 844 s each on 16 vCPUs (AMD EPYC, Intel Xeon).", "levels of the glass in our DFT code, once with HSE06 and twice with dielectric-dependent PBE0, 6 runs (97 atoms): 289 to 445 s each on 16 vCPUs (AMD EPYC).", "melt and quench of the insulator on the channel with PET-MAD, 10 runs (267 atoms): 1,017 to 1,585 s each on 16 vCPUs (AMD EPYC).", "r²SCAN relaxation of the stack in our DFT code, 10 runs (363 atoms): 269 to 613 s each on 16 vCPUs (AMD EPYC, Intel Xeon)."]}